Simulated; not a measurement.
{"formula": "WO3", "space_group": "P-1", "property": "point defect", "of": {"defect": "Co on W's site", "site": ["W", "2i", 0.2514, 0.5292, 0.7192]}, "method": {"name": "r²SCAN supercell at one k-point, searched from several starting structures in PBEsol, relaxed in VASP, given its energies by single points in our DFT code, corrected for its size, and set against HSE06's band edges", "program": "VASP 6.6.1 for the supercells' structures, with our DFT code for their energies, our DFT code for the band edges and the permittivity, and pydefect 0.10.1 for the correction", "known_error": "Twenty-nine levels of Ti to Cu, nearly all in tetrahedral semiconductors, were 0.2 eV from measured ones on average, but both in gaps of over 3.5 eV were 0.8 too high; formation energies were 0.5 eV off for Schottky and Frenkel pairs, nearly all in halides, and a like calculation of neutral oxygen vacancies was 0.8 eV off. All those tests but the oxygen vacancies' had VASP's energies for the supercells, and not our DFT code's. The cells weren't relaxed again in our DFT code, which would usually change the energies only slightly."}, "notes": ["Where Co has a partly filled d or f shell, its levels are less sure, since r²SCAN misplaces such a shell.", "O₂ is taken as no richer than at 1000 K and 1 bar, and all else is at 0 K.", "Its structure at a charge of +1 isn't described here, and may differ by bonds that are broken or made. Only the nearest neighbours are listed, so longer bonds may be left out. In such a compound of W, HSE06's gap may be too wide as well as too narrow, and the levels' depths err with it. The edges' error also passes into the formation energies of charged states, and of those with a shallow or localised carrier.", "The remaining notes are on the crystal's structure and ground state.", "The gap in r²SCAN is typically 20 to 30% too narrow, by our tests."], "caution": "Some of these results are doubtful; see the notes after them.", "structure": {"cell": {"a": 7.361, "b": 7.525, "c": 7.734, "alpha": 89.02, "beta": 89.31, "gamma": 89.33}, "sites": [["W", "2i", 0.2429, 0.022, 0.284], ["W", "2i", 0.2488, 0.5244, 0.2167], ["W", "2i", 0.2514, 0.5292, 0.7192], ["W", "2i", 0.257, 0.0267, 0.7815], ["O", "2i", -0.0001, 0.9667, 0.2828], ["O", "2i", 0.0019, 0.4663, 0.7805], ["O", "2i", 0.2178, 0.5351, 0.4947], ["O", "2i", 0.2154, 0.0342, 1.0052], ["O", "2i", 0.2169, 0.2586, 0.276], ["O", "2i", 0.214, 0.7588, 0.7693], ["O", "2i", 0.2855, 0.7589, 0.2246], ["O", "2i", 0.2835, 0.2585, 0.731], ["O", "2i", 0.2823, 0.488, 0.9947], ["O", "2i", 0.2843, 0.9871, 0.5054], ["O", "2i", 0.4979, 0.4655, 0.282], ["O", "2i", 0.4996, 0.0331, 0.2153]], "relaxed_in": "r²SCAN", "starting_structure": "a measured one from the Crystallography Open Database"}, "values": {"host_band_gap_eV": 2.97, "stable_charges": null, "transition_levels": [{"charges": "+2/+1", "above_valence_band_eV": null, "below_conduction_band_eV": null}, {"charges": "+1/0", "above_valence_band_eV": null, "below_conduction_band_eV": null}, {"charges": "0/-3", "above_valence_band_eV": null, "below_conduction_band_eV": null}], "formation_energy_with_fermi_level_at_valence_band_top_eV": {"+2": 2.01, "+1": null, "0": 4.34, "-1": 6.25, "-2": 7.78, "-3": null}, "formation_energy_with_fermi_level_in_mid_gap_eV": null, "growth_for_these_energies": {"favours_the_defect": "most", "chemical_potentials_from_elements_at_0_K_eV": {"Co": -1.72, "W": -5.95}, "in_equilibrium_with": ["O₂ gas at 1000 K and 1 bar", "solid Co₃O₄ from the Materials Project"]}, "unpaired_electrons": {"+2": 3, "+1": 0, "0": 1, "-3": 0}}, "ground_state": {"method": "r²SCAN", "program": "our DFT code", "energy_above_hull_meV_per_atom": 0, "magnetic_order": "none"}, "notes_on_the_results": {"notes": ["Charges from +3 to −3 were calculated, in a supercell of 64 atoms whose images lie 10.5 Å apart. There, at one mean-value k-point, away from Γ, VASP relaxed 33 defect structures with PBEsol, and then, with r²SCAN, the best at each charge that the defect held. A relaxation stops, often at its first step in the second functional, once it is predicted to gain under 4 meV more in the first or 8 meV in the second, and that gain is counted. One that runs out of steps may have up to 50 meV left. The size correction (after Kumagai and Oba) uses a static permittivity of 11 to 79 by axis. Of three sites it is on the one that is lowest at a charge of −3, by 0.00 and 0.07 eV in PBEsol. Its other charges were started only there, and on another site its levels may differ. Of the four sites that W has, only three were calculated.", "Aligned by the mean electrostatic potential, HSE06's valence-band top lies 0.68 eV below r²SCAN's, and its conduction-band bottom 0.29 eV above r²SCAN's, whose gap is 2.00 eV with the supercell's settings. These values leave out spin–orbit coupling, which narrows the ground state's gap by 0.05 eV. Unless it is said below, a deep level stays put while those edges move, so its depth changes by that edge's shift.", "The formation energies and levels are from single points in our DFT code with r²SCAN, at the same k-point, on the structures that VASP relaxed: the perfect cell's and the defect's at charges of +2, +1, 0, −1, −2 and −3. The elements' energies are our DFT code's too, as the chemical potentials are. The structures, the spins, the orbitals that decide which states count and the relaxation that follows a capture are VASP's. So are r²SCAN's own gap and band edges above. Any other structure's energy is VASP's, plus the two codes' difference at the nearest of those charges.", "At a charge of −3, it has 6 O at 1.84 to 1.99 Å, where W had 6 O at 1.76 to 2.16 Å. At a charge of 0, with one unpaired electron and 87% of the atoms' spin on two O, it has 6 O at 1.81 to 1.90 Å, where W had 5 O at 1.76 to 2.05 Å, and lies 0.5 Å off the site, and one O atom has moved 1.1 Å off its site. At a charge of +2, with three unpaired electrons and 80% of the atoms' spin on one Co and three O, it has 6 O at 1.76 to 1.91 Å, where W had 5 O at 1.76 to 2.05 Å, and lies 0.6 Å off the site, and one O atom has moved 1.2 Å off its site.", "At a charge of −1 the defect can capture a hole from the valence-band top, which frees 1.91 eV. Its luminescence isn't settled, since with the atoms held the charge of 0 didn't stay on the defect, so these numbers are only for information. The atoms then move, by 7.9 amu^½ Å in mass-weighted distance, and give 1.20 eV to phonons, so the emission peaks at 0.71 eV. Of that relaxation, 0.16 eV is the correction for the cell's size, mostly for the ions' polarisation beyond it. The motion and its forces are only those within the cell. By the forces that set off that motion, the phonons' mean energy is 18 meV, and so the Huang–Rhys factor is 65. That makes the band 0.35 eV wide at half its height in the cold, and 0.60 eV at 300 K. The two states' parabolas cross 0.11 eV up, which is the classical barrier to capture without light. Any error in HSE06's gap passes into these energies. This capture is at the level (0/−1), 1.91 eV above the valence-band top and 1.06 eV below the conduction-band bottom. That isn't among the levels above, since the state at a charge of −1 misses being stable by 0.23 eV where it comes nearest. In that state, with two unpaired electrons and 91% of the atoms' spin on one Co and one O, it has 6 O at 1.66 to 1.95 Å, where W had 5 O at 1.76 to 2.05 Å.", "The closed shell at a charge of +1 came out unstable beside a stable open one, from whose structure it wasn't started. So a lower form or spin of it may have been missed, and its energy and levels aren't settled. That charge may be the lowest in mid-gap, so the energy there isn't settled.", "These numbers aren't settled, and are only for information. The charges that came out stable are +2, 0 and −3. With the Fermi level at the valence-band top, the formation energy came out at 3.84 eV at a charge of +1. Counted from the valence-band top, the runs put the level (+2/0) at 1.16 eV. In mid-gap the formation energy came out at 4.34 eV.", "At one or more charges, the potentials at the distant atoms, on which the correction for the supercell's size is aligned, disagree among themselves. So that correction is unusually uncertain there, and the values that it's likeliest to spoil aren't given."]}, "run_times": {"this_property": ["Our DFT code, r²SCAN single point, 8 runs: from 15 s (64 atoms, 1 k-point) to 78 s (64 atoms, 1 k-point, spin-polarised, charged cell) on 4 vCPUs (Intel Xeon), summing to 5.8 min.", "Our DFT code, HSE06 single point (32 atoms, 3×3×3 k-mesh): 2.1 min on 32 vCPUs (AMD EPYC).", "Our DFT code, r²SCAN single point with band energies (32 atoms, 48 k-points, bands at 4 k-points): 31 s on 16 vCPUs (Intel Xeon).", "Our DFT code, r²SCAN DFPT Γ-point phonons, permittivity and Born charges with their ground state (32 atoms, 36 k-points, further k-points of its own for the field's response): 4.0 min on 16 vCPUs (AMD EPYC).", "pydefect, finite-size charge corrections, 40 runs: 2 to 3 s each on 4 vCPUs, summing to 92 s.", "Its runs, timed or not, include those on the perfect crystal, and any on an element, but not those behind its hull of competing phases."]}}